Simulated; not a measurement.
{"formula": "C10H16Cl2N4O8", "space_group": "P-1", "property": "relaxed structure and formation energy", "method": {"name": "r²SCAN+rVV10", "program": "dft", "known_error": "On molecular and organic crystals with hydrogen in our tests, none with a Hubbard U, it put 14 formation energies 0.1 eV per atom below their measured enthalpies, and made volumes 5% too small, on average. Its competing phases and elements may have used any of our builds. Put on one zero, their energies agreed within 0.13 meV per atom in nine of ten, but about one magnetic run in fifty ended in another state."}, "notes": ["The hull is built from a list of measured and predicted phases of these elements, in the same method. Most of those were relaxed by a learned potential and then loosely by DFT, which in a few left the potential's cell as it was.", "The formation energy leaves out zero-point energy, which matters with so much hydrogen, and in our tests those of compounds rich in N–H bonds lay 0.06 to 0.19 eV per atom below their measured enthalpies.", "The cohesive energy is relative to free atoms, and not to free molecules.", "An organic compound can lie far above the hull and still keep, since its bonds change only over high barriers.", "The groups are judged by their atoms' distances, and leave out bonds to metals.", "A label such as C1 counts that element's sites, in the structure's order.", "The formation energy is relative to graphite, H₂ molecules, O₂ molecules, N₂ molecules and Cl₂ molecules.", "Our list of phases has no other structure of this formula, so none was compared.", "In a crystal of molecules, the gap in r²SCAN+rVV10 was typically 35 to 45% narrower than by G₀W₀ in our tests."], "caution": "Some of these results are doubtful; see the notes after them.", "values": {"formation_energy_eV_per_atom": -0.172, "energy_above_hull_meV_per_atom": 593, "cohesive_energy_eV_per_atom": 4.15, "band_gap_eV": 5.04, "gap_is_direct": false, "least_direct_gap_eV": 5.1, "density_g_per_cm3": 1.77, "volume_Å3_per_atom": 9.15, "magnetic_order": "none", "covalent_groups_of_non_metals_per_formula_unit": {"C10H16N4": 1, "ClO4": 2}, "dimensions_of_bonding": 0, "is_polar": false, "nearest_neighbours_Å": {"H–N": 1.02, "C–H": 1.08, "C–N": 1.33, "O–Cl": 1.45}, "neighbours": {"C1 and C4": "1 H at 1.08 Å, 1 C at 1.36 Å and 1 N at 1.37 to 1.38 Å (C–C–N 107°)", "C2": "2 H at 1.09 Å (108° apart), 1 N at 1.47 Å and 1 C at 1.52 Å (N–C–C 113°)", "C3": "2 H at 1.09 and 1.10 Å (107° apart) and 2 C at 1.52 Å (C–C–C 113°)", "C5": "1 H at 1.08 Å and 2 N at 1.33 Å (N–C–N 108°)", "H1, H2, H3, H4, H5, H6 and H7": "1 C at 1.08 to 1.10 Å", "H8": "1 N at 1.02 Å, facing 1 O at 1.98 Å (N–H···O 153°)", "O1, O2, O3 and O4": "1 Cl at 1.45 to 1.46 Å", "N1": "3 C (1 at 1.33, 1 at 1.38 and 1 at 1.47 Å)", "N2": "1 H at 1.02 Å and 2 C at 1.33 and 1.37 Å (C–N–C 110°)", "Cl": "4 O (3 at 1.45 and 1 at 1.46 Å)"}, "lowest_mixture_of_other_formulas": [{"formula": "NH4HCO3", "space_group": "Pccn", "share_of_atoms": 0.375, "formation_energy_eV_per_atom": -0.965, "structure_is_from": "the Materials Project"}, {"formula": "NH4Cl", "space_group": "P-43m", "share_of_atoms": 0.3, "formation_energy_eV_per_atom": -0.706, "structure_is_from": "the Materials Project"}, {"formula": "C", "share_of_atoms": 0.163}, {"formula": "CO2", "space_group": "Pa-3", "share_of_atoms": 0.113, "formation_energy_eV_per_atom": -1.384, "structure_is_from": "the Materials Project"}, {"formula": "C3H3O3N3", "space_group": "C2/c", "share_of_atoms": 0.05, "formation_energy_eV_per_atom": -0.711, "structure_is_from": "the Materials Project"}], "energy_above_that_mixture_meV_per_atom": 593}, "measured": ["Measured at 291 K: a = 5.557 Å, b = 7.628 Å, c = 9.614 Å, α = 95.27°, β = 96.07° and γ = 95.85° (Acta Crystallographica E, 2007; COD 2213754). The relaxed volume is 8.7% smaller. In the measured cell, the relaxed fractional coordinates put every atom but H within 0.19 Å of its measured place, and every H within 0.32 Å. A measured place of H is often rough, above all where it was found with X-rays, which hardly see H and put it too near the atom that it is bonded to.", "Measured: volume 10.02 Å³/atom (291 K, diffraction)."], "structure": {"cell": {"a": 5.174, "b": 7.522, "c": 9.574, "alpha": 94.16, "beta": 96.5, "gamma": 96.8}, "sites": [["C", "2i", 0.015, 0.2182, 0.4387], ["C", "2i", 0.1101, 0.2492, 0.0715], ["C", "2i", 0.1301, 0.0608, 0.0091], ["C", "2i", 0.1386, 0.1722, 0.326], ["C", "2i", 0.1578, 0.6547, 0.7444], ["H", "2i", -0.0339, 0.3113, 0.0059], ["H", "2i", 0.0425, 0.1854, 0.5464], ["H", "2i", 0.2021, 0.0765, 0.9071], ["H", "2i", 0.2784, 0.0004, 0.0743], ["H", "2i", 0.2719, 0.5723, 0.8081], ["H", "2i", 0.2925, 0.0889, 0.3168], ["H", "2i", 0.2975, 0.3339, 0.0786], ["H", "2i", 0.292, 0.6185, 0.5473], ["O", "2i", 0.1264, 0.7354, 0.2482], ["O", "2i", 0.4406, 0.1193, 0.686], ["O", "2i", 0.4442, 0.5808, 0.3685], ["O", "2i", 0.4743, 0.6427, 0.1317], ["N", "2i", 0.0271, 0.2524, 0.2132], ["N", "2i", 0.1677, 0.6745, 0.6079], ["Cl", "2i", 0.401, 0.7112, 0.2651]], "relaxed_in": "r²SCAN+rVV10", "before_relaxation": {"source": "a measured one from the Crystallography Open Database", "space_group": "P-1", "cell": {"a": 5.557, "b": 7.628, "c": 9.614, "alpha": 95.27, "beta": 96.07, "gamma": 95.85}, "sites": [["C", "2i", 0.004, 0.2278, 0.4347], ["C", "2i", 0.1119, 0.246, 0.0705], ["C", "2i", 0.1226, 0.0566, 0.0085], ["C", "2i", 0.128, 0.1827, 0.3267], ["C", "2i", 0.1524, 0.6562, 0.7496], ["H", "2i", 0.0024, 0.3024, 0.0079], ["H", "2i", 0.0315, 0.1969, 0.5259], ["H", "2i", 0.182, 0.0587, 0.9173], ["H", "2i", 0.2381, 0.0024, 0.069], ["H", "2i", 0.2496, 0.5934, 0.8071], ["H", "2i", 0.2579, 0.1149, 0.3295], ["H", "2i", 0.2726, 0.3112, 0.0768], ["H", "2i", 0.2736, 0.6277, 0.5665], ["O", "2i", 0.1593, 0.7337, 0.2525], ["O", "2i", 0.4484, 0.1196, 0.6882], ["O", "2i", 0.4572, 0.5904, 0.3725], ["O", "2i", 0.4828, 0.6402, 0.1377], ["N", "2i", 0.028, 0.2551, 0.2115], ["N", "2i", 0.1693, 0.6728, 0.615], ["Cl", "2i", 0.414, 0.7125, 0.2684]]}}, "notes_on_the_results": {"notes": ["DFT reaches this structure both by itself and after a learned potential has taken the relaxation's first steps. No distortion of lower symmetry was looked for, except any that an order of spins or orbitals brings, so the crystal may be unstable against one.", "Its volume ends 9% smaller and its cell's a ends 7% shorter than in the measured structure from which it began. The calculation leaves out thermal and zero-point expansion.", "The strongest bonds, judged by their lengths, form separate C₁₀H₁₆N₄ and ClO₄ groups, and the shortest contact between those is H–O at 1.98 Å. Between atoms other than H it is O–O at 2.90 Å.", "No moments survive from a start with parallel spins.", "The band gap is indirect, from the zone-boundary point k = (−0.5, 0.5, 0.5) to a point near k = (0.32, −0.05, 0.2). The least direct gap lies at a point near k = (0.5, −0.33, 0.39). Here k is in the reciprocal axes of the conventional cell."]}, "run_times": {"relaxation_and_ground_state": ["The learned potential PET-MAD, first guess at the structure, which DFT may not use (40 atoms): 17 s on 4 vCPUs (Intel Xeon).", "r²SCAN+rVV10 single point, 2 runs (40 atoms, 24 k-points, spin-polarised): 10 to 12 s each on 16 vCPUs (AMD EPYC).", "r²SCAN+rVV10 relaxation, 5 runs (40 atoms): from 8 s (20 k-points, 2 steps) to 26 s (24 k-points, 13 steps) on 16 vCPUs (AMD EPYC), summing to 77 s.", "r²SCAN+rVV10 single point with band energies, 2 runs (40 atoms, 30 k-points): 10 s (bands at 52 k-points) and 18 s (bands at 108 k-points) on 16 vCPUs (AMD EPYC).", "Together these used 35 vCPU-minutes."]}}